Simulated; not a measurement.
{"formula": "CsSH", "space_group": "I4/m", "property": "Seebeck coefficient against doping and temperature", "of": {"carriers": "holes"}, "method": {"name": "Boltzmann equation at a constant relaxation time, on HSE06's bands with spin–orbit coupling, as our own script fitted them to its levels and r²SCAN's", "program": "Our DFT code and BoltzTraP2 26.3.1", "known_error": "In our only tests with gaps over 1 eV in r²SCAN, on three oxides and TiCoSb, whose gaps reach 2.2 eV, it fell short of all 14 measured coefficients, typically by a third."}, "notes": ["BoltzTraP2 interpolated the bands from 83 k-points that symmetry leaves distinct, and misses further points near the edges by about 2 meV.", "Each mass is that of one parabolic band with as many holes and the same conductivity or Seebeck coefficient.", "The values without an axis are for grains of all orientations side by side.", "While one sign of carrier conducts, the coefficient depends on how the relaxation time changes with energy, and not on its length. The second set of values has scattering in proportion to the density of states, which in doped crystals missed measurements by more, nearly always falling short, and sometimes had the wrong sign.", "Doping only moves the Fermi level in the static crystal's bands, which is crude at 10²¹ per cm³. Phonon drag and polarons are left out, and whether the crystal can be so doped or so heated isn't calculated.", "The remaining notes are on the crystal's structure and ground state.", "The gap in r²SCAN+rVV10 is typically 20 to 30% too narrow, by our tests."], "caution": "Some of these results are doubtful; see the notes after them.", "values": {"net_doping_per_cm3": [1e+18, 1e+19, 1e+20, 1e+21], "seebeck_coefficient_microvolt_per_K": {"300 K": [597, 401, 222, 108], "600 K": [751, 553, 359, 191], "900 K": [826, 627, 430, 243]}, "seebeck_coefficient_with_scattering_by_density_of_states_microvolt_per_K": {"300 K": [490, 294, 119, 15], "600 K": [625, 427, 234, 74], "900 K": [709, 511, 315, 134]}, "seebeck_coefficient_by_axis_microvolt_per_K": {"a": {"300 K": [611, 415, 238, 126], "600 K": [777, 579, 385, 214], "900 K": [849, 651, 454, 264]}, "c": {"300 K": [589, 393, 212, 93], "600 K": [730, 532, 338, 169], "900 K": [801, 603, 406, 219]}}, "conductivity_over_relaxation_time_1e18_per_ohm_m_s": {"300 K": [0.018, 0.18, 1.7, 12], "600 K": [0.012, 0.12, 1.1, 9.7], "900 K": [0.0083, 0.083, 0.82, 7.5]}, "conductivity_over_relaxation_time_by_axis_1e18_per_ohm_m_s": {"a": {"300 K": [0.01, 0.1, 0.99, 8.5], "600 K": [0.008, 0.08, 0.79, 7.2], "900 K": [0.0063, 0.063, 0.63, 6.0]}, "c": {"300 K": [0.034, 0.34, 3.1, 20], "600 K": [0.019, 0.19, 1.9, 15], "900 K": [0.012, 0.12, 1.2, 11]}}, "fermi_level_below_the_valence_band_top_eV": {"300 K": [-0.11, -0.05, 0.02, 0.12], "600 K": [-0.3, -0.18, -0.06, 0.07], "900 K": [-0.54, -0.36, -0.18, 0.01]}, "conductivity_mass_in_electron_masses": {"300 K": [1.5, 1.6, 1.7, 2.3], "600 K": [2.4, 2.4, 2.5, 2.9], "900 K": [3.4, 3.4, 3.4, 3.7]}, "seebeck_mass_in_electron_masses": {"300 K": [2.2, 2.3, 2.5, 4.0], "600 K": [3.7, 3.7, 3.8, 4.4], "900 K": [4.4, 4.4, 4.4, 4.6]}, "highest_power_factor_over_relaxation_time_1e10_W_per_m_K2_s": {"300 K": 15, "600 K": 36, "900 K": 44}, "doping_at_that_power_factor_per_cm3": {"300 K": 1e+21, "600 K": 1e+21, "900 K": 1e+21}, "seebeck_coefficient_at_that_power_factor_microvolt_per_K": {"300 K": 108, "600 K": 191, "900 K": 243}, "gap_of_these_bands_eV": 4.56}, "structure": {"cell": {"a": 8.164, "c": 9.072}, "sites": [["Cs", "4d", 0, 0.5, 0.25], ["Cs", "4e", 0, 0, 0.2317], ["H", "8h", 0.2592, 0.418, 0], ["S", "8h", 0.2519, 0.7415, 0]], "relaxed_in": "r²SCAN+rVV10", "starting_structure": "a calculated one from the Materials Project"}, "ground_state": {"method": "r²SCAN+rVV10", "program": "our DFT code", "energy_above_hull_meV_per_atom": 0, "magnetic_order": "none"}, "notes_on_the_results": {"notes": ["The bands are r²SCAN's, corrected by a fit to HSE06's own levels at 73 k-points. Near the edges the fit misses a point that is left out of it by about 9 meV, on average.", "The bands have a gap of 4.56 eV, against a gap of 3.85 eV in r²SCAN with spin–orbit coupling.", "Within 0.3 eV of their top, the valence bands have maxima at Γ (one valley), at Γ (one valley, 0.04 eV lower), at Γ (one valley, 0.10 eV lower), at Γ (one valley, 0.12 eV lower) and further off at other points. Valleys with a barrier of under 15 meV between them count as one.", "The highest power factor is sought among the dopings of 10¹⁷ to 10²¹ per cm³ that give the coefficient the carriers' own sign, and leave the Fermi level within 0.5 eV of the gap. At 300, 600 and 900 K it is still rising at one of those limits.", "The remaining notes are on the crystal's structure and ground state.", "Only estimates put some other structures of this formula higher, so one may still be lower. They rest partly on a stored DFT result in VASP's r²SCAN, shifted by a fit to the scale of our DFT code's r²SCAN+rVV10, and partly on a structure that a learned potential relaxed, and DFT didn't."]}, "run_times": {"this_property": ["Our DFT code, r²SCAN single point, 2 runs (12 atoms): 5 s (3×3×3 k-mesh) and 11 s (5×5×5 k-mesh) on 4 vCPUs (AMD EPYC).", "Our DFT code, r²SCAN single point with band energies, 2 runs (12 atoms, 3×3×3 k-mesh): 5 s (bands at 3 k-points) and 9 s (bands at 44 k-points) on 4 vCPUs (AMD EPYC).", "Our DFT code, r²SCAN+SOC single point with band energies, 4 runs (12 atoms, 3×3×3 k-mesh): from 7 s (bands at 5 k-points) to 18 s (bands at 62 k-points) on 16 vCPUs (AMD EPYC), summing to 51 s.", "Gaussian-process model of a hybrid's correction to the bands, 4 runs: 1 to 2 s each on 4 vCPUs (AMD EPYC), summing to 6 s.", "Our DFT code, HSE06+SOC single point with band energies, 3 runs (12 atoms, 16 k-points, light settings): from 82 s (bands at 20 k-points) to 91 s (bands at 28 k-points) on 16 vCPUs (AMD EPYC), summing to 4.3 min.", "BoltzTraP2, band interpolation and Boltzmann transport (12 atoms, 17 bands, 83 irreducible k-points): 5 s on 4 vCPUs (AMD EPYC).", "BoltzTraP2, band interpolation and search for valleys (12 atoms, 17 bands, 83 irreducible k-points): 2 s on 4 vCPUs (AMD EPYC).", "Together these used 85 vCPU-minutes."]}}